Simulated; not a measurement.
{"formula": "BaZrO3", "space_group": "Pm-3m", "property": "relaxed structure and ground state", "method": {"name": "PBE0", "program": "dft", "in_general": "The crystal is relaxed with density functional theory in a plane-wave PAW code, using PBE0, a hybrid functional with a quarter of exact exchange, with spin. DFT starts from a learned potential's guess (PET-MAD or PET-OMat) where that lies near the starting structure, and from the starting structure too where the guess goes far. A few collinear magnetic orders are tried wherever a moment survives, and the relaxation keeps the starting symmetry unless such an order lowers it. All this is at 0 K, for perfectly ordered crystals, without zero-point energy, spin–orbit coupling, a Hubbard U or long-range dispersion forces. Here r²SCAN relaxes each crystal first and searches its magnetic orders. PBE0 then relaxes it again on a coarser k-mesh, and its energy is corrected to the usual mesh by the change that r²SCAN shows between the two. In HSE06, where we tested it, that leaves an error of about 2 meV per atom in an insulator, and up to 20 in a metal. Where both functionals give a crystal no moments and a gap of over 0.15 eV, and r²SCAN shows that the coarser mesh displaces its structure, that is corrected in the same way."}, "values": {"volume_Å3_per_atom": 14.74, "density_g_per_cm3": 6.23, "formation_energy_eV_per_atom": -3.446, "band_gap_eV": 5.47, "least_direct_gap_eV": 5.73, "magnetic_order": "none"}, "structure": {"cell": {"a": 4.192}, "sites": [["Ba", "1a", 0, 0, 0], ["Zr", "1b", 0.5, 0.5, 0.5], ["O", "3c", 0, 0.5, 0.5]], "relaxed_in": "PBE0", "starting_structure": "a measured one from the Crystallography Open Database", "before_relaxation": {"space_group": "Pm-3m", "cell": {"a": 4.191}, "sites": [["Ba", "1a", 0, 0, 0], ["Zr", "1b", 0.5, 0.5, 0.5], ["O", "3c", 0, 0.5, 0.5]]}}, "measured": ["Measured at an unlisted temperature: a = 4.191 Å (Levin et al., Journal of Solid State Chemistry 175, 170, 2003; COD 1532743). The relaxed volume is 0.1% larger."], "notes_on_the_results": {"notes": ["Relaxed BaZrO₃: space group Pm-3m, 5 atoms in the primitive cell, 14.74 Å³ per atom, 6.23 g/cm³", "Neighbours: Ba has 12 O at 2.96 Å [BaO₁₂ cuboctahedron]. Zr has 6 O at 2.10 Å [ZrO₆ octahedron]. O has 2 Zr at 2.10 Å (180° apart) and 4 Ba at 2.96 Å. The shortest Ba–Zr distance is 3.63 Å.", "Formation energy: −3.446 eV per atom, from bcc Ba (space group Im-3m), hcp Zr (space group P6_3/mmc) and O₂ molecules.", "Magnetism: no moments.", "r²SCAN had relaxed the crystal to 14.87 Å³ per atom.", "Band gap (PBE0): 5.47 eV, indirect, from R to Γ. The least direct gap is 5.73 eV, at Γ. On this structure r²SCAN's gap is 3.76 eV, and its least direct gap is 3.97 eV."]}, "run_times": {"this_calculation": ["r²SCAN single point, 4 runs (5 atoms): from 2 s (500 k-points) to 17 s (128 k-points, spin-polarised) on 4 vCPUs (Intel Xeon), summing to 24 s.", "r²SCAN relaxation (5 atoms, 128 k-points, 4 steps): 19 s on 4 vCPUs (Intel Xeon).", "PBE0 relaxation (5 atoms, 54 k-points, 4 steps): 23 s on 16 vCPUs (Intel Xeon).", "r²SCAN single point with band energies, 2 runs (5 atoms, 128 k-points): 1 s (bands at 4 k-points) and 6 s (bands at 49 k-points) on 4 vCPUs (Intel Xeon).", "PBE0 single point with band energies (5 atoms, 5×5×5 k-mesh, bands at 1 k-point): 6 s on 16 vCPUs (Intel Xeon).", "Together these used 11 vCPU-minutes."]}}